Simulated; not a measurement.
{"formula": "LiMn3(HSeO3)6(SeO3)2", "space_group": "R-3", "property": "magnetocrystalline anisotropy and orbital moments", "method": {"name": "r²SCAN with spin–orbit coupling, in the projected form, by second variation, without the spins' canting", "program": "dft", "known_error": "Our tests hardly cover such a crystal, and so don't give its error. r²SCAN has no unique form for spins that can tilt. On 60 random magnets with small cells, in the DFT code but with older PAW data and coarser k-meshes, the spin–orbit part in its multicollinear form, which we trust less, differed from the projected form's by a median of 21%, and had the other sign for 6."}, "notes": ["The anisotropy field is 2K/M, the magnetic hardness is √(K/μ₀M²), and the bound on the energy product is for a coercivity as large as that field.", "The anisotropy is for 0 K, and includes the dipolar energy. We haven't tested the orbital moments against measurements.", "An element's sites are numbered as they come in the structure.", "The remaining notes are on the crystal's structure and ground state.", "In our tests on oxides, the gap in r²SCAN with a U missed measured ones by 0.5 eV on average, and was about as often too wide as too narrow.", "r²SCAN+U can choose the wrong magnetic order, or give one to a crystal that really has none."], "caution": "Some of these results are doubtful; see the notes after them.", "values": {"anisotropy_constant_MJ_per_m3": 0.23, "anisotropy_energy_meV_per_magnetic_atom": 0.25, "easy_axis": "c", "direction_is_clear_of_the_known_error": null, "anisotropy_field_T": 2.2, "magnetic_hardness_parameter": 2.04, "bound_on_the_energy_product_kJ_per_m3": 14, "spin_magnetisation_T": 0.26, "orbital_moments_μB": {"spins along c": {"Mn": -0.013}, "spins along a": {"Mn": -0.007}}}, "structure": {"cell": {"a": 11.136, "c": 14.955}, "sites": [["Li", "3a", 0, 0, 0], ["Mn", "9e", 0.5, 0, 0], ["H", "18f", 0.0869, 0.2571, 0.9086], ["Se", "6c", 0, 0, 0.3294], ["Se", "18f", 0.0368, 0.2844, 0.1182], ["O", "18f", -0.0009, 0.2758, 0.2269], ["O", "18f", 0.0117, 0.745, 0.2546], ["O", "18f", 0.0537, 0.1528, 0.3849], ["O", "18f", 0.072, 0.8902, 0.9182]], "relaxed_in": "r²SCAN+U (U = 1.7 eV on Mn)", "starting_structure": "a measured one from the Crystallography Open Database"}, "ground_state": {"method": "r²SCAN+U", "program": "dft", "energy_above_hull_meV_per_atom": 0, "magnetic_order": "ferromagnetic"}, "notes_on_the_results": {"notes": ["These values may be far off, even in sign, since it is an insulator whose Mn has 4 of one spin's d orbitals, and none of the other's, over 80% full.", "Spin–orbit coupling is added to the collinear state by second variation. In r²SCAN the spin moments within atomic spheres are Mn 3.28, O1 0.03 μB. This calculation leaves out the U, so its moments and gap differ from the ground state's. Without spin–orbit coupling, and on a rough k-mesh, the gap is about 1.4 eV.", "The easy axis comes out as c. Spins at right angles to it, along a, cost 0.253 meV per magnetic atom more, so K = 0.227 MJ/m³. In our tests on insulators semilocal functionals have missed by as much as this K, so which direction is easiest is in some doubt.", "In meV per magnetic atom, the energy along a less that along c is made of +0.253 from spin–orbit coupling in second variation and +0.000 from the dipolar fields between the atoms (without a sample's shape). Half the change in each element's spin–orbit energy is Li +0.000, Mn +0.234, H +0.000, Se +0.020, O +0.000. That splits what two elements cause together equally between them, and would add up to the first part if second order were exact.", "Orbital moments are means over a site's atoms, projected on orthogonalised (Löwdin) atomic orbitals, in second variation, and positive where parallel to the atom's spin.", "The dipolar part is summed over the spin density of the run without spin–orbit coupling. It leaves out each atom's field on itself, taking an atom to be all the points that lie nearest to it. With touching spheres as the atoms, it would be +0.004 meV per magnetic atom, in place of +0.000.", "In its projected form, r²SCAN sees the spin density only along the direction that is being tested, so a tilt of the spins away from that direction has no exchange field. Symmetry lets the spins cant when they lie along some of these directions. The projected form leaves out the energy of that canting, which can exceed the whole anisotropy, and reverse its sign. Second variation in the multicollinear form, which includes canting but can also give an ion a false anisotropy, above all one of spin ½, would make the whole energy along a less that along c +0.250 meV per magnetic atom, in place of +0.253.", "The finest k-mesh has 216 points, with a smearing of 0.05 eV. The directions are compared by their free energies at that smearing. The PAW data and the cutoff, of 594 eV, are the defaults of the DFT code."]}, "run_times": {"this_property": ["r²SCAN single point (42 atoms, 3×3×3 k-mesh, spin-polarised): 19 s on 8 vCPUs (Intel Xeon).", "NumPy and SciPy, dipolar sum over the spin density: 36 s on 8 vCPUs (Intel Xeon).", "r²SCAN single point with force-theorem magnetic anisotropy, continued from the converged state, 2 runs (42 atoms, 3×3×3 k-mesh, 6×6×6 k-mesh for the non-self-consistent bands, spin-polarised): 2.7 to 4.2 min each on 8 vCPUs (Intel Xeon).", "Together these used 62 vCPU-minutes."]}}